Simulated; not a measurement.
{"step": "CH3C(N)NC(CH2)O* → CH3C(N)NCCH2* + O*", "face": "Cu(111)", "about": "Part of a network of reactions for the thermal atomic layer deposition of Cu on itself. The slab was cut from the crystal at rev-vdW-DF2's lattice (a = 3.608 Å), and is 6.2 Å thick, with its lowest 50% of atoms held. In rev-vdW-DF2's tests of this slab with Cl, CO and an adatom, a finer k-mesh than the energies' moved an energy of adsorption by up to 0.02 eV (1.4%), a wider cell (where the site was the same) by 0.03 eV (2.2%), and more held layers by 0.04 eV (3.0%), where the percentages are of those energies' mean size.", "method": "Plane-wave PAW DFT in our DFT code. rev-vdW-DF2 made the structures and vibrations, from starts that learned potentials proposed, and r²SCAN+rVV10, optB88-vdW and RPBE are single points on those structures. optB88-vdW is close kin to rev-vdW-DF2, so their agreement shows little, and RPBE has no dispersion, so it binds large fragments too weakly. A star marks what is adsorbed. Each fragment is alone in its cell on a clean face, where a film that grows is crowded and rough. Energies are electronic, with no zero-point energy unless they say so. The slab is Cu64, with its lowest 32 atoms held, in a cell of 0.90 nm² by 25 Å, with a dipole correction. Its k-mesh is 2×2 shifted for structures and 4×4 shifted for energies, which are extrapolated from a Gaussian smearing of 0.2 eV. Each energy had a search for lower electronic states. rev-vdW-DF2's also tested for a magnet, and the other methods have spin only where it found one. Wavenumbers are with the slab held still, so by the reduced mass the stretch of a bond to one of its atoms is too low, by up to about half where that atom is much the lighter. Reactants and products are each at their lowest found, and apart, from runs that aren't among those timed here. Atoms count as bonded within 1.22 times the sum of their covalent radii plus 0.1 Å, and hollows of different stacking aren't told apart.", "search": "The learned potential PET-MAD began 18 scans and 40 guesses with the bonds half made, and refined the lowest, which it also tried at 24 other places. Another learned potential climbed from 32 copies of the lowest tops. DFT tried 3 of the lowest paths, and a lower one may exist. Moves between sites and conformers are taken to be faster than the step. One calculator jumped between all these structures, which is the likely cause of any warning on its trajectory's energy.", "known_errors": ["Against 15 barriers of small molecules on Ru, Rh, Ir and NiAl, derived from measurements (three are those of functionals that match molecular beams, one of them RPBE), the mean absolute error was 0.41 eV (46% of the mean size) in rev-vdW-DF2, 0.50 (55%) in r²SCAN+rVV10, 0.35 (39%) in optB88-vdW and 0.16 (18%) in RPBE. On average rev-vdW-DF2 put the 7 from the gas 0.56 eV (77%) too low, the 5 splittings on the surface 0.29 eV (31%) too low and the 3 recombinations 0.28 eV (22%) too high. In rev-vdW-DF2, 29 differences between them of over 0.2 eV (0.87 on average) were 58% off, and 86% had the right sign. So rev-vdW-DF2 missed our pass mark (0.2 eV and 25%, with differences under 50% off and 85% right in sign). RPBE met it. Trends between faces are barely tested. No measured case had a halogen, a precursor or a large ligand, or was on Mo or a silicide.", "A random 162 steps were searched again on PET-MAD alone, about three times as hard and from another seed. In rev-vdW-DF2 its top was over 0.1 eV lower (about 14% of a typical barrier) in 24, and that much higher in 11. Only 10 of the lower ones were converged saddles that lead to the products, and those were at most 0.5 eV lower.", "As a test of the program alone, VASP made r²SCAN+rVV10 single points on the same structures for 1099 steps of smaller fragments without spin. Its barriers differed from our DFT code's by a mean 0.004 eV (0.6% of their mean size), and by at most 0.03."], "outcome": "The top is a saddle that was converged on DFT's forces, with a negative curvature along its mode. DFT relaxations from its two sides gave the structures before and after it. Those could stop at 0.05 eV/Å, so either may be a shelf and no true minimum.", "top_above_the_reactants_eV": {"rev-vdW-DF2": 1.41, "r²SCAN+rVV10": 1.48, "optB88-vdW": 1.36, "RPBE": 1.47, "range": "0.12 eV, 8% of their mean size (0.12 eV without RPBE)"}, "reaction_energy_eV": {"rev-vdW-DF2": 1.02, "r²SCAN+rVV10": 0.97, "optB88-vdW": 1.02, "RPBE": 1.08, "range": "0.11 eV, 11% of their mean size (0.05 eV without RPBE)", "signs": "agree"}, "rates": {"about": "By transition-state theory, at kT/h over the highest in free energy of the top and the two sides, with no tunnelling, diffusion or count of equivalent paths. Where two fragments meet, a constant is per site, and is to be multiplied by both coverages. The adsorbate's atoms vibrate harmonically on a rigid slab, with imaginary modes and those under 50 cm⁻¹ raised to that, which understates the entropy of what is loosely bound.", "°C": [200, 300, 400], "forward": {"rev-vdW-DF2_zero_point_change_to_the_top_eV": -0.09, "rev-vdW-DF2_prefactor_over_the_top_at_300_°C_per_s": "1.0e+13", "log10_rate_constant_per_s": {"rev-vdW-DF2": [-1.2, 1.4, 3.2], "r²SCAN+rVV10": [-2.0, 0.7, 2.6], "optB88-vdW": [-0.7, 1.8, 3.5], "RPBE": [-1.9, 0.8, 2.7], "range": [1.3, 1.1, 0.9], "range_without_RPBE": [1.3, 1.1, 0.9]}}, "backward": {"rev-vdW-DF2_zero_point_change_to_the_top_eV": -0.01, "rev-vdW-DF2_prefactor_over_the_top_at_300_°C_per_s": "9.5e+12", "log10_rate_constant_per_s": {"rev-vdW-DF2": [8.9, 9.7, 10.2], "r²SCAN+rVV10": [7.6, 8.6, 9.3], "optB88-vdW": [9.4, 10.0, 10.5], "RPBE": [8.9, 9.6, 10.2], "range": [1.8, 1.4, 1.2], "range_without_RPBE": [1.8, 1.4, 1.2]}}}, "in_rev-vdW-DF2": {"apart": {"CH3C(N)NC(CH2)O*": "C to 1 Cu; O to 1 Cu; N to 3 Cu", "CH3C(N)NCCH2*": "C to 1 Cu (×2); N to 3 Cu", "O*": "O to 3 Cu"}, "along_the_path": {"before": {"eV_against_the_top_on_the_structures_mesh": -1.29, "parting_C4–O5_Å": 1.29, "bonded": "C to 1 Cu; O to 1 Cu; N to 3 Cu"}, "top": {"eV_against_the_top_on_the_structures_mesh": 0.0, "parting_C4–O5_Å": 2.08, "bonded": "C to 1 Cu; O to 3 Cu; N to 3 Cu"}, "after": {"eV_against_the_top_on_the_structures_mesh": -0.28, "parting_C4–O5_Å": 3.24, "bonded": "C to 1 Cu; O to 3 Cu; N to 3 Cu"}}, "at_the_top": {"bonds_to_the_slab_Å": {"C1–Cu(s)": [2.15], "O5–Cu(s)": [1.91, 1.96, 2.02], "N12–Cu(s)": [1.92, 2.0, 2.04]}, "own_bonds_Å": {"C1–C4": 1.38, "C4–N6": 1.23, "N6–C7": 1.38, "C7–C8": 1.5, "C7–N12": 1.31}, "bader_charge_e": -1.43, "bader_charges_e": {"C1": -0.06, "C4": 0.77, "O5": -0.94, "N6": -1.28, "C7": 1.04, "C8": 0.03, "N12": -1.21}, "work_function_eV": {"clean": 5.02, "with_it": 4.37}, "d_band_centre_of_the_bonded_atoms_when_clean_eV": -2.44, "largest_move_of_a_slab_atom_Å": 0.18, "wavenumbers_cm-1": "269i 68 83 106 139 187 215 241 263 294 356 381 429 455 466 522 606 647 778 809 967 994 1001 1080 1219 1346 1376 1399 1412 1447 1806 2945 3000 3006 3050 3090", "structure_Å": "C1 0.00 0.00 2.27; H2 -0.10 1.09 2.30; H3 -0.76 -0.55 2.83; C4 1.27 -0.53 2.38; O5 2.30 0.90 1.26; N6 1.98 -1.41 2.86; C7 2.64 -2.55 2.44; C8 3.65 -3.09 3.40; H9 4.16 -3.97 2.97; H10 3.16 -3.38 4.34; H11 4.39 -2.32 3.65; N12 2.34 -3.13 1.30; Cu(s) -0.20 -0.35 0.16; Cu(s) 2.46 -0.43 -0.11; Cu(s) 1.12 1.89 0.06; Cu(s) 3.72 1.83 0.17; Cu(s) 2.45 -4.78 0.17; Cu(s) 1.05 -2.56 -0.01; Cu(s) 3.79 -2.56 -0.02"}}, "run_times": ["a search for a fragment's poses with the learned potential PET-MAD (76 atoms): 659 s on 16 vCPUs (AMD EPYC).", "a search for a step's saddles with the learned potential PET-MAD (76 atoms): 717 s on 16 vCPUs (AMD EPYC).", "rev-vdW-DF2 search for a saddle and its ends in our DFT code, with the learned potential PET-MAD choosing the steps (76 atoms): 903 s on 16 vCPUs (AMD EPYC).", "rev-vdW-DF2 relaxation of a slab in our DFT code (64 atoms): 33 s on 16 vCPUs (AMD EPYC).", "rev-vdW-DF2 single point on a slab in our DFT code, with a search for lower electronic states, 3 runs (64 to 76 atoms): 22 to 346 s each on 16 vCPUs (AMD EPYC).", "r²SCAN+rVV10 single point on a slab in our DFT code, with a search for lower electronic states, 2 runs (64 to 76 atoms): 210 to 618 s each on 16 vCPUs (AMD EPYC, Intel Xeon).", "optB88-vdW single point on a slab in our DFT code, with a search for lower electronic states, 2 runs (64 to 76 atoms): 73 to 90 s each on 16 vCPUs (AMD EPYC, Intel Xeon).", "RPBE single point on a slab in our DFT code, with a search for lower electronic states, 2 runs (64 to 76 atoms): 50 to 68 s each on 16 vCPUs (AMD EPYC, Intel Xeon).", "searches for saddles and their ends with a learned potential, and not DFT (76 atoms): 19 s on one shared H100.", "rev-vdW-DF2 force constants of an adsorbate by finite differences in our DFT code, 2 runs (76 atoms): 551 to 654 s each on 16 vCPUs (AMD EPYC, Intel Xeon)."]}